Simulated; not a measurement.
{"series": "Loss of Cl from InClₙ(OH)₃₋ₙ as a radical, in the gas", "what_changes": "the number of Cl ligands, n", "about": "These values are gathered from the members' own records, and the series may have further members that aren't given here. A pair of members is compared in the methods that have both. The methods disagree on it if two put it in opposite orders, each by more than any stated margin, and it's otherwise too close to tell if one is within that margin. Signs are counted likewise. A percentage is null where the mean size is within the margin. Agreement between methods doesn't show that they're right.", "quantities": [{"quantity": "the reaction's enthalpy at 298 K, in kJ/mol", "methods_and_checks": ["Single points, in Gaussian bases, on PBE0-D3(BJ) structures, with shared vibrational and spin–orbit terms. CCSD(T) is in a triple-zeta basis, with MP2's correction to quadruple zeta. A member may never have been made. The check that follows covers only the members that are marked as within it. On 36 measured main-group bond enthalpies (nearly all to H, halogens or alkyls, and none of them to Ga or In), ωB97M-V is off by a mean of 10 kJ/mol (3.1%), and passes the marks that were set beforehand."], "members": [{"member": "InCl(OH)2", "ωB97M-V": 370.9, "PBE0-D3(BJ)": 361.8, "r²SCAN-D4": 359.8, "ωB97M(2)": 368.2, "CCSD(T)": 364.2}, {"member": "InCl2(OH)", "ωB97M-V": 366.0, "PBE0-D3(BJ)": 356.4, "r²SCAN-D4": 355.6, "ωB97M(2)": 363.8, "CCSD(T)": 358.5}, {"member": "InCl3", "ωB97M-V": 361.9, "PBE0-D3(BJ)": 352.0, "r²SCAN-D4": 352.8, "ωB97M(2)": 360.0, "CCSD(T)": 353.5}], "agreement": {"margin": 4.0, "all methods": {"on_each_member's_sign": {"agree": 3, "disagree": 0}, "on_each_pair's_order": {"agree": 2, "disagree": 0, "too_close_to_tell": 1}}, "PBE0-D3(BJ) against ωB97M-V": {"on_each_member's_sign": {"agree": 3, "disagree": 0}, "on_each_pair's_order": {"agree": 3, "disagree": 0}, "mean_difference": -9.53, "mean_absolute_difference_as_percent_of_the_mean_size": 2.6, "mean_absolute_difference_in_changes_between_members_as_percent_of_their_mean_size": 8.9}, "r²SCAN-D4 against ωB97M-V": {"on_each_member's_sign": {"agree": 3, "disagree": 0}, "on_each_pair's_order": {"agree": 2, "disagree": 0, "too_close_to_tell": 1}, "mean_difference": -10.2, "mean_absolute_difference_as_percent_of_the_mean_size": 2.8, "mean_absolute_difference_in_changes_between_members_as_percent_of_their_mean_size": 22.2}, "ωB97M(2) against ωB97M-V": {"on_each_member's_sign": {"agree": 3, "disagree": 0}, "on_each_pair's_order": {"agree": 2, "disagree": 0, "too_close_to_tell": 1}, "mean_difference": -2.27, "mean_absolute_difference_as_percent_of_the_mean_size": 0.6, "mean_absolute_difference_in_changes_between_members_as_percent_of_their_mean_size": 8.9}, "CCSD(T) against ωB97M-V": {"on_each_member's_sign": {"agree": 3, "disagree": 0}, "on_each_pair's_order": {"agree": 3, "disagree": 0}, "mean_difference": -7.53, "mean_absolute_difference_as_percent_of_the_mean_size": 2.1, "mean_absolute_difference_in_changes_between_members_as_percent_of_their_mean_size": 18.9}}}, {"quantity": "the length of the bond that breaks, in Å", "methods_and_checks": ["Relaxed in PBE0-D3(BJ), in the DFT code. On 33 measured gas-phase bond lengths, PBE0-D3(BJ) is off by a mean of 0.009 Å (0.5%), and passes the marks that were set beforehand."], "members": [{"member": "InCl(OH)2", "PBE0-D3(BJ)": 2.323}, {"member": "InCl2(OH)", "PBE0-D3(BJ)": 2.308}, {"member": "InCl3", "PBE0-D3(BJ)": 2.295}]}]}